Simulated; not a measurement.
{"formula": "Sc4PtAu3", "space_group": "Pmmm", "property": "plasma frequency and Fermi velocity", "method": {"name": "r²SCAN", "program": "The DFT code and BoltzTraP2 26.3.1", "known_error": "In our tests on 28 metals, its plasma frequencies missed the measured ones by 13% in the median and were mostly too high, most of all in the magnets Fe and FeSn, at 1.7 and 2.6 times the measured."}, "notes": ["BoltzTraP2 interpolated the bands from 1540 irreducible k-points. The sums over the Fermi surface are at 300 K, without spin–orbit coupling. The plasma frequency is Drude's, unscreened. All electrons are taken to have one mean free path λ, which isn't calculated. Correlations that make electrons heavier are left out."], "caution": "The crystal's structure or ground state is in some doubt; see the notes after the results.", "structure": {"cell": {"a": 3.361, "b": 4.753, "c": 9.491}, "sites": [["Sc", "1a", 0, 0, 0], ["Sc", "1c", 0, 0, 0.5], ["Sc", "2r", 0, 0.5, 0.241], ["Pt", "1f", 0.5, 0.5, 0], ["Au", "1h", 0.5, 0.5, 0.5], ["Au", "2s", 0.5, 0, 0.252]], "relaxed_in": "r²SCAN", "starting_structure": "a calculated one from the Alexandria database"}, "values": {"plasma_frequency_eV": 5.47, "rms_fermi_velocity_1e5_m_per_s": 6.11, "resistivity_times_mean_free_path_1e-16_ohm_m2": 10.6, "lowest_plasma_frequency_eV": 5.32, "highest_plasma_frequency_eV": 5.74, "resistivity_times_mean_free_path_along_best_axis_1e-16_ohm_m2": 9.31, "resistivity_times_mean_free_path_along_worst_axis_1e-16_ohm_m2": 11.5}, "ground_state": {"method": "r²SCAN", "program": "dft", "energy_above_hull_meV_per_atom": 10, "magnetic_order": "none"}, "notes_on_the_results": {"notes": ["The plasma frequency is 5.74 eV along a, 5.33 along b and 5.32 along c, with a root mean square of 5.47. On their own k-mesh, these sums have 0.58 states per eV and atom at the Fermi level.", "The resistivity times λ is 9.31 × 10⁻¹⁶ Ω m² along a, 11.3 along b and 11.5 along c, with a harmonic mean of 10.6.", "The remaining notes are on the crystal's structure and ground state.", "Another structure of this formula, one built by analogy with a form of Ba₄PtAu₃, in space group Pmm2, lies 5 meV per atom below the crystal."]}, "run_times": {"this_property": ["r²SCAN single point with band energies (8 atoms, 288 k-points, bands at 107 k-points): 20 s on 4 vCPUs (AMD EPYC).", "r²SCAN single point with band energies, 7 runs (8 atoms, 288 k-points): from 6 s (bands at 231 k-points) to 17 s (bands at 770 k-points) on 16 vCPUs (AMD EPYC), summing to 94 s.", "BoltzTraP2, band interpolation and Boltzmann transport, 4 runs (8 atoms, 8 bands): from 6 s (107 irreducible k-points) to 22 s (1,540 irreducible k-points) on 4 vCPUs (AMD EPYC), summing to 44 s.", "Together these used 29 vCPU-minutes."]}}